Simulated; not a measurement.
{"material": "amorphous SiO₂/largely crystalline HfO₂ with an oxide layer of 50% Al and 50% Sn", "family": "dipole layers between amorphous silica and largely crystalline hafnia", "design": {"dopant": "Al", "codopant": "Sn", "share": 50}, "added_cations_1e14_per_cm2": {"Al": 3.63, "Sn": 3.63}, "method": "Learned potentials made this structure. NEP89 quenched the two films, and PET-MAD relaxed them, and then, with every mass set to 25 u, melted the middle of the stack at 5000 K, held it at 3200 K for 4.5 ps, cooled it to 1400 K in 9 ps and then to 100 K, and relaxed it. r²SCAN at 500 eV (PAW, Γ point, dipole correction) then relaxed it for up to 12 steps, towards 0.12 eV/Å. Atoms tagged 0 stayed where the potentials put them, and those tagged 2 moved as one body. The undoped stacks' and crystalline oxides' values were calculated beforehand in the DFT code, with the same PAW files. A threshold shift is the vacuum step of a blank, which is the same stack with a layer of HfO₂, less this stack's.", "check_against_measurements": "This method missed its check: for six elements, differences between mean shifts were 0.32 V off, where 0.25 was allowed and predicting no change gives 0.44. That supports a large change's direction, and not its size. The other quantities are unchecked. Measured with Al alone, in other stacks: +40 mV for each 10¹⁴/cm² (Suarez-Segovia et al., IEEE Electron Device Letters), and +0.12 V for 0.56 nm of its oxide (Zheng et al., IEEE Transactions on Electron Devices, 2022). No measured shift was compared for Sn.", "limits": "There is no silicon channel, gate metal or fixed charge, and the layer was put at the interface by hand. The potentials have no explicit long-range electrostatics. PET-MAD's energies favour large dipoles more than r²SCAN's do, so it probably exaggerates differences between layers. The slab's free faces can set its gap. The melt's height is fixed by an assumed volume for each oxide, which the added thickness mostly repeats.", "note": "This is one small glass. Its step scatters from glass to glass by 0.6 to 1.2 V, depending on the layer, so only the mean of many is a prediction. A state's shares are as the DFT code divides it among the atoms, and another division would give other shares.", "zero_of_the_shifts": "The blank only adds HfO₂ to HfO₂, which should shift nothing, yet its vacuum step lies 0.26 ± 0.05 V from that of the stack with no layer, for an unknown cause. So the zero of these shifts is unsure by about that much, and those from the blank were mostly more negative than the measured ones.", "threshold_shift_of_all_cells_V": {"mean": 0.034, "standard_error": 0.079, "cells": 118, "mean_from_the_stack_with_no_layer": 0.298}, "r2SCAN": {"vacuum_step_hafnia_less_silica_eV": -2.535, "slab_gap_eV": 3.349, "highest_filled_state_shares": {"O": 0.95, "Si": 0.03, "Hf": 0.0, "Sn": 0.0, "Al": 0.01}, "lowest_empty_state_shares": {"O": 0.42, "Si": 0.0, "Hf": 0.57, "Sn": 0.01, "Al": 0.0}, "threshold_shift_V": 1.567, "largest_force_left_eV_per_angstrom": 0.092, "dopants": {"Al": {"effective_coordination_number": 4.04, "oxygen_bond_angstrom": 1.769, "share_of_its_oxygens_on_Si": 0.27, "share_of_its_oxygens_on_Hf": 0.6}, "Sn": {"effective_coordination_number": 5.06, "oxygen_bond_angstrom": 2.015, "share_of_its_oxygens_on_Si": 0.39, "share_of_its_oxygens_on_Hf": 0.61}}, "Si_O_Si_bridges": 41, "oxygens_on_one_Si": 14, "O_O_bonds": 0}, "structure_from_the_learned_potentials": {"cell_angstrom": [10.5, 10.5, 29.0], "elements": "O O O Si O O Si O O Si Si Si O O Si Si O Si O Si O Si Si Si O O Si O Si O O O Si Si O O Si O O Si O O Si O O O O O O O O O O Si O Si Si O O Si O O O O O O O O Si O O O O Hf Hf O O O O O O O O Hf Hf O O Hf O O O Hf O O O O Hf Hf O O O O Hf O Hf O O O Hf O Hf Hf O O O O O Hf Hf Hf O O O Hf Hf O O Hf O Hf O O O Hf O Hf O O O O Hf O Hf O Sn O O O O Sn O O O O Sn O Al O O Al O O Al O Sn Al", "tags": "0110111100111100010000100000110111010111101111010000110011100111100010102121122122212112121111111122221112222122121112211221221112222211211222111111111111111111111111", "positions_angstrom": [[9.99, 1.163, 5.383], [6.816, 1.274, 10.88], [4.971, 8.506, 13.345], [6.334, 0.602, 7.173], [10.332, 8.54, 9.365], [9.542, 4.947, 11.771], [0.502, 4.507, 11.249], [2.256, 5.446, 15.201], [8.33, 4.993, 7.876], [7.31, 4.896, 9.14], [0.116, 1.946, 9.341], [4.27, 8.685, 9.865], [0.295, 9.581, 11.482], [0.435, 3.148, 10.382], [10.016, 8.405, 7.764], [2.273, 7.023, 6.993], [2.165, 5.665, 6.095], [8.38, 6.086, 11.629], [5.89, 4.426, 8.459], [10.462, 2.546, 6.172], [2.137, 4.033, 8.164], [7.879, 7.685, 5.95], [3.353, 4.568, 12.102], [8.198, 4.75, 6.259], [9.816, 9.944, 7.263], [5.176, 10.099, 6.621], [4.969, 8.501, 6.843], [7.59, 0.715, 6.154], [8.126, 2.228, 10.826], [7.717, 3.628, 10.123], [8.616, 7.689, 7.387], [4.218, 3.339, 12.656], [8.322, 2.479, 13.854], [9.535, 8.802, 10.876], [2.608, 6.528, 8.518], [7.527, 6.108, 10.194], [9.007, 10.452, 5.938], [5.409, 9.659, 10.502], [3.424, 4.718, 10.449], [6.819, 10.341, 10.14], [5.542, 6.272, 18.085], [3.49, 7.952, 6.398], [3.858, 7.475, 12.751], [9.244, 7.448, 11.654], [9.148, 1.458, 9.835], [4.344, 0.65, 14.02], [8.546, 9.016, 5.186], [9.067, 1.494, 15.044], [6.987, 0.029, 8.538], [0.841, 7.789, 7.042], [8.214, 6.169, 5.416], [1.482, 3.083, 5.811], [3.855, 7.723, 11.137], [5.225, 9.806, 14.275], [6.249, 7.796, 6.105], [5.566, 3.624, 7.06], [2.332, 5.172, 9.334], [7.338, 6.031, 12.851], [1.233, 0.85, 9.477], [2.477, 4.132, 6.58], [10.492, 2.224, 7.755], [8.805, 2.263, 12.315], [8.098, 9.469, 10.622], [2.601, 7.693, 13.795], [4.055, 5.865, 12.81], [5.664, 2.043, 7.373], [4.088, 3.887, 6.432], [4.992, 8.235, 8.432], [2.454, 7.042, 15.309], [6.736, 4.058, 6.012], [0.97, 5.582, 10.119], [9.41, 3.754, 5.829], [3.54, 0.374, 21.8], [3.185, 0.664, 16.018], [2.127, 5.631, 22.285], [2.332, 9.524, 20.176], [7.699, 8.934, 20.174], [8.748, 2.132, 23.765], [8.75, 9.128, 23.766], [3.555, 5.54, 20.013], [1.012, 0.381, 22.0], [6.263, 3.882, 22.0], [0.69, 9.132, 23.812], [10.051, 2.102, 17.037], [10.044, 0.38, 23.392], [1.526, 4.647, 18.243], [0.06, 10.413, 17.258], [2.128, 9.13, 22.285], [8.03, 1.188, 17.485], [8.749, 5.632, 23.767], [1.708, 4.441, 12.358], [8.186, 4.138, 19.66], [7.618, 2.197, 20.162], [6.726, 7.099, 15.739], [9.664, 5.643, 19.588], [2.026, 2.039, 20.14], [5.101, 6.729, 20.01], [5.366, 8.06, 17.026], [8.792, 7.375, 21.808], [3.498, 9.128, 23.758], [8.792, 0.376, 21.809], [0.69, 2.132, 23.813], [10.219, 5.42, 17.509], [9.125, 3.778, 17.951], [2.183, 3.877, 16.33], [6.264, 0.383, 22.0], [3.539, 3.878, 21.802], [1.011, 3.881, 21.997], [4.792, 7.381, 23.387], [3.913, 3.98, 17.554], [7.38, 9.132, 22.293], [2.126, 2.132, 22.285], [10.157, 9.53, 19.731], [5.938, 2.131, 23.813], [10.016, 1.572, 19.112], [4.483, 2.118, 19.425], [5.276, 1.684, 16.338], [4.791, 0.38, 23.385], [10.044, 3.88, 23.391], [4.183, 10.464, 19.725], [3.159, 0.079, 18.033], [1.013, 7.38, 21.999], [6.265, 7.382, 22.002], [3.051, 3.668, 19.396], [4.792, 3.88, 23.386], [5.938, 5.63, 23.814], [8.963, 6.037, 15.938], [1.186, 0.359, 19.016], [7.008, 5.73, 20.235], [7.378, 2.132, 22.292], [3.497, 2.129, 23.756], [3.499, 5.632, 23.757], [0.692, 5.63, 23.812], [10.044, 7.38, 23.391], [1.759, 10.182, 15.24], [9.292, 7.759, 19.806], [3.541, 7.376, 21.8], [9.385, 7.43, 17.868], [4.826, 8.498, 19.135], [8.789, 3.879, 21.809], [7.379, 5.632, 22.294], [5.938, 9.133, 23.813], [8.388, 0.349, 19.542], [8.63, 3.947, 14.365], [7.434, 5.449, 14.726], [6.76, 2.174, 13.853], [3.096, 2.559, 15.154], [2.855, 9.314, 9.494], [9.28, 8.95, 15.442], [4.959, 2.639, 14.359], [5.794, 4.437, 15.465], [4.691, 9.581, 15.839], [6.203, 0.233, 19.111], [6.574, 3.86, 18.254], [6.051, 1.946, 18.121], [1.154, 7.62, 16.123], [0.482, 9.251, 15.953], [3.792, 7.193, 16.22], [6.82, 10.005, 14.293], [1.327, 9.781, 10.074], [7.279, 9.029, 17.14], [0.198, 3.824, 16.132], [5.442, 4.757, 17.193], [1.618, 1.942, 17.282], [7.943, 10.444, 15.815], [8.371, 7.688, 16.4]]}, "structure_after_r2SCAN": {"cell_angstrom": [10.5, 10.5, 29.0], "elements": "O O O Si O O Si O O Si Si Si O O Si Si O Si O Si O Si Si Si O O Si O Si O O O Si Si O O Si O O Si O O Si O O O O O O O O O O Si O Si Si O O Si O O O O O O O O Si O O O O Hf Hf O O O O O O O O Hf Hf O O Hf O O O Hf O O O O Hf Hf O O O O Hf O Hf O O O Hf O Hf Hf O O O O O Hf Hf Hf O O O Hf Hf O O Hf O Hf O O O Hf O Hf O O O O Hf O Hf O Sn O O O O Sn O O O O Sn O Al O O Al O O Al O Sn Al", "tags": "0110111100111100010000100000110111010111101111010000110011100111100010102121122122212112121111111122221112222122121112211221221112222211211222111111111111111111111111", "positions_angstrom": [[9.99, 1.163, 5.383], [6.735, 1.259, 10.812], [4.777, 8.317, 13.236], [6.334, 0.602, 7.173], [10.303, 8.545, 9.374], [9.513, 4.951, 11.786], [0.444, 4.485, 11.211], [1.97, 5.35, 14.992], [8.33, 4.993, 7.876], [7.31, 4.896, 9.14], [0.066, 1.923, 9.322], [4.234, 8.637, 9.839], [0.228, 9.612, 11.491], [0.321, 3.147, 10.342], [10.016, 8.405, 7.764], [2.273, 7.023, 6.993], [2.165, 5.665, 6.095], [8.369, 6.097, 11.574], [5.89, 4.426, 8.459], [10.462, 2.546, 6.172], [2.137, 4.033, 8.164], [7.879, 7.685, 5.95], [3.296, 4.443, 11.983], [8.198, 4.75, 6.259], [9.816, 9.944, 7.263], [5.176, 10.099, 6.621], [4.969, 8.501, 6.843], [7.59, 0.715, 6.154], [8.054, 2.188, 10.723], [7.69, 3.637, 10.125], [8.616, 7.689, 7.387], [4.165, 3.179, 12.424], [8.115, 2.317, 13.688], [9.489, 8.809, 10.877], [2.608, 6.528, 8.518], [7.568, 6.142, 10.127], [9.007, 10.452, 5.938], [5.364, 9.598, 10.519], [3.4, 4.677, 10.372], [6.76, 10.3, 10.124], [5.203, 6.107, 17.764], [3.49, 7.952, 6.398], [3.722, 7.29, 12.577], [9.236, 7.45, 11.669], [9.08, 1.425, 9.742], [4.118, 0.485, 13.735], [8.546, 9.016, 5.186], [8.897, 1.31, 14.812], [6.987, 0.029, 8.538], [0.841, 7.789, 7.042], [8.214, 6.169, 5.416], [1.482, 3.083, 5.811], [3.839, 7.528, 10.983], [5.006, 9.67, 14.058], [6.249, 7.796, 6.105], [5.566, 3.624, 7.06], [2.297, 5.174, 9.306], [7.216, 6.007, 12.687], [1.201, 0.855, 9.517], [2.477, 4.132, 6.58], [10.492, 2.224, 7.755], [8.727, 2.199, 12.209], [8.04, 9.45, 10.641], [2.366, 7.513, 13.479], [4.001, 5.704, 12.754], [5.664, 2.043, 7.373], [4.088, 3.887, 6.432], [4.992, 8.235, 8.432], [2.202, 6.943, 15.022], [6.736, 4.058, 6.012], [0.94, 5.573, 10.107], [9.41, 3.754, 5.829], [3.148, 0.164, 21.433], [2.89, 0.535, 15.698], [1.736, 5.421, 21.918], [1.961, 9.304, 19.822], [7.318, 8.721, 19.819], [8.357, 1.923, 23.397], [8.359, 8.918, 23.398], [3.21, 5.326, 19.659], [0.621, 0.172, 21.632], [5.872, 3.673, 21.633], [0.299, 8.922, 23.444], [9.765, 1.957, 16.719], [9.653, 0.171, 23.025], [1.19, 4.445, 17.932], [-0.256, 10.271, 16.889], [1.737, 8.921, 21.918], [7.693, 1.054, 17.16], [8.358, 5.423, 23.4], [1.67, 4.332, 12.285], [7.845, 3.944, 19.3], [7.227, 1.989, 19.783], [6.482, 6.954, 15.519], [9.293, 5.456, 19.26], [1.681, 1.809, 19.791], [4.729, 6.538, 19.664], [5.127, 7.936, 16.755], [8.4, 7.166, 21.44], [3.107, 8.919, 23.391], [8.401, 0.167, 21.442], [0.298, 1.922, 23.446], [9.924, 5.238, 17.185], [8.808, 3.605, 17.607], [1.895, 3.707, 15.978], [5.873, 0.174, 21.632], [3.147, 3.668, 21.434], [0.619, 3.671, 21.63], [4.4, 7.171, 23.019], [3.587, 3.817, 17.232], [6.988, 8.922, 21.925], [1.735, 1.922, 21.917], [9.781, 9.329, 19.373], [5.546, 1.922, 23.446], [9.666, 1.368, 18.79], [4.149, 1.938, 19.094], [4.945, 1.575, 16.057], [4.4, 0.17, 23.018], [9.653, 3.671, 23.024], [3.817, 10.285, 19.37], [2.799, -0.113, 17.698], [0.622, 7.171, 21.632], [5.874, 7.173, 21.634], [2.692, 3.461, 19.044], [4.4, 3.671, 23.019], [5.547, 5.421, 23.447], [8.738, 5.909, 15.603], [0.824, 0.144, 18.68], [6.654, 5.533, 19.882], [6.987, 1.922, 21.924], [3.105, 1.92, 23.388], [3.107, 5.423, 23.389], [0.3, 5.42, 23.444], [9.652, 7.17, 23.024], [1.485, 10.088, 14.863], [8.921, 7.558, 19.455], [3.149, 7.167, 21.433], [9.178, 7.261, 17.537], [4.48, 8.321, 18.838], [8.398, 3.67, 21.442], [6.988, 5.422, 21.926], [5.547, 8.924, 23.446], [8.021, 0.13, 19.158], [8.286, 3.765, 14.285], [7.146, 5.315, 14.493], [6.579, 1.909, 13.688], [2.833, 2.417, 14.807], [2.818, 9.3, 9.55], [9.03, 8.792, 15.085], [4.773, 2.453, 14.129], [5.491, 4.299, 15.168], [4.477, 9.503, 15.632], [5.833, 0.017, 18.722], [6.246, 3.701, 17.918], [5.738, 1.783, 17.829], [0.924, 7.562, 15.808], [0.219, 9.145, 15.569], [3.554, 7.12, 15.904], [6.6, 9.824, 14.054], [1.287, 9.787, 10.102], [7.109, 8.876, 16.897], [-0.084, 3.659, 15.802], [5.104, 4.597, 16.876], [1.339, 1.791, 16.961], [7.73, 10.278, 15.54], [8.163, 7.546, 16.084]]}, "run_times": ["melt and quench of 2 cells with the learned potential PET-MAD, 64 runs (166 atoms): 2,218 to 4,771 s each on 4 vCPUs (AMD EPYC, Intel Xeon).", "r²SCAN relaxation, 128 runs (166 atoms): 93 to 1,556 s each on 16 vCPUs (AMD EPYC, Intel Xeon).", "HSE06 single point, 4 runs (166 atoms): 420 to 564 s each on 16 vCPUs (AMD EPYC)."]}